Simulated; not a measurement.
{"material": "amorphous SiO₂/largely crystalline HfO₂ with an oxide layer of 50% Be and 50% Ti", "family": "dipole layers between amorphous silica and largely crystalline hafnia", "design": {"dopant": "Ti", "codopant": "Be", "share": 50}, "added_cations_1e14_per_cm2": {"Be": 3.63, "Ti": 3.63}, "method": "Learned potentials made this structure. NEP89 quenched the two films, and PET-MAD relaxed them, and then, with every mass set to 25 u, melted the middle of the stack at 5000 K, held it at 3200 K for 4.5 ps, cooled it to 1400 K in 9 ps and then to 100 K, and relaxed it. r²SCAN at 500 eV (PAW, Γ point, dipole correction) then relaxed it for up to 12 steps, towards 0.12 eV/Å. Atoms tagged 0 stayed where the potentials put them, and those tagged 2 moved as one body. The undoped stacks' and crystalline oxides' values were calculated beforehand in the DFT code, with the same PAW files. A threshold shift is the vacuum step of a blank, which is the same stack with a layer of HfO₂, less this stack's.", "check_against_measurements": "This method missed its check: for six elements, differences between mean shifts were 0.32 V off, where 0.25 was allowed and predicting no change gives 0.44. That supports a large change's direction, and not its size. The other quantities are unchecked. No measured shift was compared for Be. Measured with Ti alone, in other stacks: about +0.25 V for 1 nm of its oxide (Maeng et al., Applied Physics Letters 96, 082905, 2010).", "limits": "There is no silicon channel, gate metal or fixed charge, and the layer was put at the interface by hand. The potentials have no explicit long-range electrostatics. PET-MAD's energies favour large dipoles more than r²SCAN's do, so it probably exaggerates differences between layers. The slab's free faces can set its gap. The melt's height is fixed by an assumed volume for each oxide, which the added thickness mostly repeats.", "note": "This is one small glass. Its step scatters from glass to glass by 0.6 to 1.2 V, depending on the layer, so only the mean of many is a prediction. A state's shares are as the DFT code divides it among the atoms, and another division would give other shares.", "zero_of_the_shifts": "The blank only adds HfO₂ to HfO₂, which should shift nothing, yet its vacuum step lies 0.26 ± 0.05 V from that of the stack with no layer, for an unknown cause. So the zero of these shifts is unsure by about that much, and those from the blank were mostly more negative than the measured ones.", "threshold_shift_of_all_cells_V": {"mean": 0.081, "standard_error": 0.068, "cells": 128, "mean_from_the_stack_with_no_layer": 0.345}, "r2SCAN": {"vacuum_step_hafnia_less_silica_eV": -1.18, "slab_gap_eV": 3.261, "highest_filled_state_shares": {"O": 0.95, "Si": 0.0, "Hf": 0.04, "Be": 0.0, "Ti": 0.0}, "lowest_empty_state_shares": {"O": 0.19, "Si": 0.01, "Hf": 0.03, "Be": 0.0, "Ti": 0.77}, "threshold_shift_V": -0.65, "largest_force_left_eV_per_angstrom": 0.069, "dopants": {"Be": {"effective_coordination_number": 2.94, "oxygen_bond_angstrom": 1.543, "share_of_its_oxygens_on_Si": 0.3, "share_of_its_oxygens_on_Hf": 0.7}, "Ti": {"effective_coordination_number": 4.52, "oxygen_bond_angstrom": 1.881, "share_of_its_oxygens_on_Si": 0.38, "share_of_its_oxygens_on_Hf": 0.69}}, "Si_O_Si_bridges": 39, "oxygens_on_one_Si": 18, "O_O_bonds": 0}, "structure_from_the_learned_potentials": {"cell_angstrom": [10.5, 10.5, 28.0], "elements": "O O Si O O Si O O O O Si Si O Si O O Si Si Si O Si O O O Si Si O O O O Si Si O O O O Si O O O O O Si O Si Si O Si O O O O Si O O O O O O O O Si O Si Si Si O O Si O O O O O Hf O O O O O O Hf Hf Hf Hf O Hf Hf O O O O O O O Hf O Hf O O O O O O Hf O Hf Hf O O Hf O Hf O O O O O Hf Hf Hf O O Hf O O O Hf O O O Hf Hf O O Hf O O O O Hf Hf O O Be O O O O Ti O Ti Be O O Be O O O Be O Ti Ti O", "tags": "10011100110111100111001010010100011010000001010000110001011001111111010121122121211112211111222221211221122211222122111111112222111221221211222211111111111111111111", "positions_angstrom": [[6.632, 8.455, 11.606], [4.109, 6.675, 7.264], [1.584, 4.051, 7.787], [9.818, 9.426, 15.693], [8.202, 6.265, 9.867], [1.493, 1.546, 11.223], [2.352, 7.379, 5.511], [8.678, 5.124, 7.404], [2.152, 1.186, 9.741], [10.434, 5.428, 11.246], [1.629, 8.667, 6.231], [9.645, 6.633, 10.508], [3.758, 8.653, 12.238], [1.531, 7.902, 9.334], [8.738, 0.999, 16.84], [1.655, 8.47, 7.857], [7.398, 9.168, 8.32], [3.193, 8.721, 10.755], [9.7, 0.594, 15.637], [5.221, 6.316, 12.854], [3.836, 0.393, 6.089], [2.869, 3.189, 7.319], [3.004, 7.315, 9.868], [0.127, 3.354, 7.623], [6.053, 4.965, 12.602], [7.943, 5.652, 6.04], [7.91, 9.407, 5.22], [0.179, 7.053, 9.34], [6.96, 10.434, 7.4], [1.583, 9.06, 10.511], [5.672, 6.67, 7.684], [6.789, 10.482, 5.779], [5.194, 10.15, 5.539], [4.051, 9.827, 9.93], [0.48, 0.593, 11.973], [5.534, 3.272, 6.445], [8.067, 9.01, 11.206], [0.074, 8.82, 5.743], [6.182, 8.06, 8.379], [6.534, 6.389, 6.352], [7.602, 4.289, 5.168], [2.514, 9.981, 5.837], [3.943, 3.288, 6.09], [4.682, 1.826, 10.078], [9.007, 8.393, 5.946], [5.459, 1.689, 14.624], [3.984, 0.674, 7.694], [2.973, 6.073, 6.258], [8.116, 2.613, 7.071], [3.692, 1.853, 5.335], [8.245, 3.728, 9.358], [1.736, 4.476, 9.372], [9.042, 3.619, 7.919], [3.614, 4.779, 5.436], [7.008, 1.477, 5.135], [4.879, 3.814, 12.77], [8.846, 6.849, 5.393], [2.863, 1.746, 12.153], [2.428, 4.806, 11.999], [8.65, 8.45, 7.544], [5.913, 5.393, 8.652], [3.68, 0.769, 9.284], [8.4, 10.276, 12.17], [1.253, 4.479, 10.938], [7.627, 3.966, 15.034], [7.211, 5.001, 9.658], [9.274, 7.929, 11.418], [6.583, 4.666, 11.115], [7.038, 2.917, 5.905], [7.966, 9.638, 9.726], [1.665, 5.462, 7.009], [6.734, 2.635, 14.853], [0.413, 5.891, 22.859], [4.037, 2.455, 14.946], [2.769, 4.143, 18.616], [8.053, 7.632, 20.85], [5.332, 0.637, 21.045], [9.33, 5.917, 19.278], [8.097, 2.38, 22.805], [3.888, 9.343, 19.253], [0.407, 2.391, 22.864], [3.12, 4.65, 13.883], [2.843, 7.547, 18.754], [2.288, 2.271, 16.047], [5.481, 5.866, 17.256], [0.406, 9.394, 22.865], [6.805, 4.132, 22.432], [8.561, 7.786, 15.543], [3.61, 0.487, 16.947], [1.5, 9.423, 18.256], [7.075, 7.484, 16.878], [6.757, 2.574, 18.46], [8.053, 4.129, 20.847], [8.097, 9.377, 22.81], [5.332, 4.137, 21.042], [1.555, 7.642, 22.436], [0.082, 0.639, 21.048], [2.764, 0.529, 18.777], [2.803, 7.648, 20.849], [2.038, 4.214, 16.697], [1.583, 3.492, 14.436], [8.053, 0.628, 20.852], [5.332, 7.64, 21.044], [9.159, 2.419, 19.217], [0.26, 4.839, 15.469], [0.08, 7.641, 21.049], [4.217, 2.387, 21.331], [6.803, 7.632, 22.435], [6.296, 10.13, 17.94], [9.209, 3.675, 14.952], [1.553, 0.642, 22.439], [8.102, 5.876, 22.805], [9.468, 2.386, 21.333], [1.868, 2.221, 18.115], [5.656, 2.385, 22.859], [2.848, 9.393, 22.81], [7.392, 8.828, 14.197], [9.713, 7.553, 17.333], [8.201, 4.13, 18.512], [8.17, 7.536, 18.679], [5.448, 8.242, 13.173], [1.842, 7.098, 16.978], [0.698, 1.154, 15.73], [7.918, 0.789, 18.642], [2.804, 4.14, 20.846], [2.854, 5.892, 22.8], [2.851, 2.395, 22.808], [9.47, 5.886, 21.333], [9.669, 6.395, 14.832], [9.957, 4.657, 17.343], [1.506, 5.741, 18.979], [9.466, 9.388, 21.336], [6.802, 0.632, 22.436], [7.212, 4.659, 16.473], [5.66, 5.885, 22.856], [4.22, 5.888, 21.327], [4.062, 5.932, 19.096], [0.082, 4.136, 21.048], [4.106, 2.263, 19.25], [8.808, 9.431, 19.151], [1.558, 4.139, 22.434], [4.216, 9.389, 21.335], [5.655, 9.385, 22.863], [2.803, 0.646, 20.853], [9.689, 0.542, 12.658], [4.303, 7.716, 17.258], [4.605, 8.53, 14.994], [4.616, 4.023, 17.608], [0.723, 2.962, 11.141], [5.041, 9.749, 16.726], [9.044, 0.734, 14.145], [4.549, 2.153, 11.858], [7.985, 10.14, 13.663], [7.19, 4.904, 13.746], [6.871, 5.762, 18.773], [0.091, 5.676, 18.365], [4.347, 5.74, 15.435], [2.008, 6.173, 14.508], [2.005, 8.905, 15.387], [5.272, 2.869, 18.403], [5.492, 1.148, 13.046], [0.847, 8.678, 16.703], [3.146, 7.351, 15.528], [5.749, 0.352, 15.463]]}, "structure_after_r2SCAN": {"cell_angstrom": [10.5, 10.5, 28.0], "elements": "O O Si O O Si O O O O Si Si O Si O O Si Si Si O Si O O O Si Si O O O O Si Si O O O O Si O O O O O Si O Si Si O Si O O O O Si O O O O O O O O Si O Si Si Si O O Si O O O O O Hf O O O O O O Hf Hf Hf Hf O Hf Hf O O O O O O O Hf O Hf O O O O O O Hf O Hf Hf O O Hf O Hf O O O O O Hf Hf Hf O O Hf O O O Hf O O O Hf Hf O O Hf O O O O Hf Hf O O Be O O O O Ti O Ti Be O O Be O O O Be O Ti Ti O", "tags": "10011100110111100111001010010100011010000001010000110001011001111111010121122121211112211111222221211221122211222122111111112222111221221211222211111111111111111111", "positions_angstrom": [[6.545, 8.302, 11.561], [4.109, 6.675, 7.264], [1.584, 4.051, 7.787], [9.699, 8.9, 15.625], [8.155, 6.21, 9.892], [1.349, 1.448, 11.147], [2.352, 7.379, 5.511], [8.678, 5.124, 7.404], [2.041, 1.075, 9.677], [10.414, 5.368, 11.209], [1.629, 8.667, 6.231], [9.614, 6.576, 10.492], [3.708, 8.522, 12.229], [1.485, 7.86, 9.32], [8.624, 0.411, 16.871], [1.655, 8.47, 7.857], [7.398, 9.168, 8.32], [3.139, 8.638, 10.753], [9.618, 0.062, 15.679], [5.283, 6.153, 12.871], [3.836, 0.393, 6.089], [2.869, 3.189, 7.319], [2.947, 7.252, 9.845], [0.127, 3.354, 7.623], [5.985, 4.743, 12.611], [7.943, 5.652, 6.04], [7.91, 9.407, 5.22], [0.123, 7.022, 9.308], [6.96, 10.434, 7.4], [1.531, 8.991, 10.521], [5.672, 6.67, 7.684], [6.789, 10.482, 5.779], [5.194, 10.15, 5.539], [3.978, 9.777, 9.941], [0.336, 0.519, 11.929], [5.534, 3.272, 6.445], [7.974, 8.888, 11.192], [0.074, 8.82, 5.743], [6.182, 8.06, 8.379], [6.534, 6.389, 6.352], [7.602, 4.289, 5.168], [2.514, 9.981, 5.837], [3.943, 3.288, 6.09], [4.575, 1.784, 10.019], [9.007, 8.393, 5.946], [5.283, 1.266, 14.508], [3.984, 0.674, 7.694], [2.973, 6.073, 6.258], [8.116, 2.613, 7.071], [3.692, 1.853, 5.335], [8.229, 3.703, 9.348], [1.736, 4.453, 9.371], [9.042, 3.619, 7.919], [3.614, 4.779, 5.436], [7.008, 1.477, 5.135], [4.787, 3.607, 12.741], [8.846, 6.849, 5.393], [2.722, 1.677, 12.083], [2.32, 4.544, 12.04], [8.65, 8.45, 7.544], [5.913, 5.393, 8.652], [3.589, 0.697, 9.26], [8.272, 10.118, 12.206], [1.185, 4.363, 10.91], [7.481, 3.482, 15.005], [7.171, 4.946, 9.676], [9.226, 7.855, 11.416], [6.538, 4.526, 11.114], [7.038, 2.917, 5.905], [7.936, 9.6, 9.746], [1.665, 5.462, 7.009], [6.595, 2.15, 14.757], [0.175, 5.291, 22.849], [3.878, 2.045, 14.861], [2.598, 3.567, 18.623], [7.815, 7.032, 20.84], [5.095, 0.037, 21.035], [9.132, 5.336, 19.258], [7.86, 1.781, 22.794], [3.672, 8.757, 19.24], [0.17, 1.791, 22.854], [2.947, 4.125, 13.904], [2.636, 6.962, 18.74], [2.157, 1.762, 16.043], [5.299, 5.29, 17.224], [0.168, 8.794, 22.855], [6.568, 3.532, 22.422], [8.371, 7.297, 15.526], [3.436, -0.023, 16.905], [1.304, 8.872, 18.223], [6.875, 6.89, 16.832], [6.559, 1.979, 18.437], [7.816, 3.53, 20.836], [7.86, 8.778, 22.8], [5.095, 3.537, 21.032], [1.317, 7.042, 22.426], [-0.155, 0.039, 21.038], [2.587, -0.042, 18.756], [2.565, 7.048, 20.839], [1.883, 3.686, 16.709], [1.393, 2.968, 14.454], [7.815, 0.029, 20.842], [5.095, 7.04, 21.034], [8.952, 1.83, 19.207], [0.104, 4.336, 15.494], [-0.157, 7.042, 21.039], [3.98, 1.788, 21.321], [6.566, 7.033, 22.424], [6.116, 9.603, 17.777], [9.059, 3.198, 14.921], [1.315, 0.042, 22.429], [7.865, 5.276, 22.795], [9.231, 1.786, 21.323], [1.709, 1.67, 18.109], [5.419, 1.785, 22.849], [2.611, 8.793, 22.799], [7.315, 8.503, 14.191], [9.467, 7.099, 17.306], [7.986, 3.533, 18.496], [7.96, 6.943, 18.65], [5.387, 8.062, 13.166], [1.606, 6.516, 16.968], [0.623, 0.572, 15.805], [7.726, 0.2, 18.633], [2.566, 3.54, 20.836], [2.616, 5.292, 22.79], [2.613, 1.795, 22.797], [9.233, 5.286, 21.322], [9.515, 5.916, 14.874], [9.786, 4.061, 17.357], [1.317, 5.148, 19.003], [9.229, 8.789, 21.326], [6.564, 0.032, 22.426], [7.04, 4.072, 16.476], [5.422, 5.286, 22.846], [3.983, 5.289, 21.317], [3.86, 5.355, 19.082], [-0.155, 3.537, 21.038], [3.931, 1.661, 19.242], [8.552, 8.839, 19.157], [1.32, 3.54, 22.424], [3.978, 8.789, 21.324], [5.418, 8.785, 22.852], [2.566, 0.046, 20.842], [9.587, 0.348, 12.682], [4.081, 7.129, 17.238], [4.479, 7.994, 15.006], [4.439, 3.436, 17.594], [0.581, 2.861, 10.996], [4.838, 9.248, 16.584], [9.018, 0.36, 14.204], [4.441, 1.989, 11.795], [7.963, 9.803, 13.692], [7.066, 4.516, 13.791], [6.666, 5.179, 18.756], [-0.087, 4.986, 18.439], [4.191, 5.184, 15.381], [1.825, 5.629, 14.56], [1.883, 8.351, 15.399], [5.077, 2.272, 18.378], [5.301, 0.836, 12.904], [0.664, 8.11, 16.688], [2.984, 6.809, 15.535], [5.478, -0.134, 15.264]]}, "run_times": ["melt and quench of 2 cells with the learned potential PET-MAD, 64 runs (164 atoms): 2,217 to 6,527 s each on 4 vCPUs (AMD EPYC, Intel Xeon).", "r²SCAN relaxation, 128 runs (164 atoms): 104 to 839 s each on 16 vCPUs (AMD EPYC, Intel Xeon).", "HSE06 single point, 4 runs (164 atoms): 380 to 562 s each on 16 vCPUs (AMD EPYC)."]}